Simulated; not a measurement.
{"formula": "Tl4SeI2", "space_group": "Pbam", "property": "Bader charges", "method": {"name": "r²SCAN+rVV10, with Bader's analysis of the density", "program": "our DFT code", "known_error": "In our tests on over 100 crystals, our DFT code's and VASP's mean charges of an element differed by 0.01 e in the median, and by about 0.3 e at most, in perchlorates, where our DFT code's match a calculation with all the electrons."}, "notes": ["A Bader charge is not an oxidation state: in a salt it's usually smaller, and in an alloy it also counts how the atoms share the space.", "Our own script averages the atoms' charges, and gives any maximum of the density on a bond between two like atoms of a non-metal or metalloid to those atoms.", "The values leave out spin–orbit coupling.", "The remaining notes are on the crystal's structure and ground state.", "Without spin–orbit coupling, a narrow gap in r²SCAN+rVV10 of a compound of Sb, Te, Hg or Tl can be too wide as well as too narrow.", "With spin–orbit coupling a gap in r²SCAN+rVV10 is usually too narrow, so it needn't be nearer the real one than the gap without."], "structure": {"cell": {"a": 9.407, "b": 12.467, "c": 4.521}, "sites": [["Tl", "4g", 0.1361, 0.2207, 0], ["Tl", "4h", 0.2047, 0.9299, 0.5], ["Se", "2a", 0, 0, 0], ["I", "4h", 0.0955, 0.6588, 0.5]], "relaxed_in": "r²SCAN+rVV10", "starting_structure": "a calculated one from the Alexandria database"}, "values": {"mean_charges_e": {"Tl": 0.52, "Se": -0.91, "I": -0.58}, "mean_basin_volumes_Å3": {"Tl": 33.1, "Se": 35.0, "I": 46.9}}, "ground_state": {"method": "r²SCAN+rVV10", "program": "our DFT code", "energy_above_hull_meV_per_atom": 58, "magnetic_order": "none"}, "run_times": {"this_property": ["Our DFT code, r²SCAN+rVV10 single point with Bader charges (14 atoms, 72 k-points): 63 s on 4 vCPUs (Intel Xeon)."]}}